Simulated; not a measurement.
{"formula": "PdAg5", "space_group": "Immm", "property": "Bader charges", "method": {"name": "r²SCAN, with Bader's analysis of the density", "program": "our DFT code", "known_error": "In our tests on over 100 crystals, our DFT code's and VASP's mean charges of an element differed by 0.01 e in the median, and by about 0.3 e at most, in perchlorates, where our DFT code's match a calculation with all the electrons."}, "notes": ["A Bader charge is not an oxidation state: in a salt it's usually smaller, and in an alloy it also counts how the atoms share the space.", "Our own script averages the atoms' charges, and gives any maximum of the density on a bond between two like atoms of a non-metal or metalloid to those atoms.", "Electrons between the atoms, as in an electride, count as an atom's unless the density has a maximum there."], "structure": {"cell": {"a": 4.625, "b": 5.536, "c": 8.043}, "sites": [["Pd", "2a", 0, 0, 0], ["Ag", "2d", 0.5, 0, 0.5], ["Ag", "8l", 0, 0.2518, 0.3336]], "relaxed_in": "r²SCAN", "starting_structure": "a calculated one from the Alexandria database"}, "values": {"mean_charges_e": {"Pd": -0.24, "Ag": 0.05}, "mean_basin_volumes_Å3": {"Pd": 18.2, "Ag": 17.0}}, "ground_state": {"method": "r²SCAN", "program": "our DFT code", "energy_above_hull_meV_per_atom": 80, "magnetic_order": "none"}, "notes_on_the_results": {"notes": ["The remaining notes are on the crystal's structure and ground state.", "The crystal lies 80 meV per atom above another structure of this formula, one from Alexandria in space group Cmmm."]}, "run_times": {"this_property": ["Our DFT code, r²SCAN single point with Bader charges (6 atoms, 864 k-points): 21 s on 4 vCPUs (AMD EPYC)."]}}